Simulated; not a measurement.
{"formula": "NaTlPtO4", "space_group": "Imma", "property": "effective masses", "method": {"name": "r²SCAN without spin–orbit coupling or phonons, as the bare bands' conductivity masses, averaged over each edge's carriers at 300 K", "program": "The DFT code and BoltzTraP2 26.3.1", "known_error": "In our tests against HSE06 with spin–orbit coupling, r²SCAN's mean masses were 8% off for the electrons of 12 semiconductors and 13% off for the holes of nine, which were mostly too light."}, "notes": ["A carrier's mass is the harmonic mean over directions.", "The distance to the next band is the least at one k-point, among the states within 0.1 eV of the edge.", "The remaining notes are on the crystal's structure and ground state.", "In our tests on compounds of Rh, Ir, Pd, Pt or Au with oxygen or a halogen, the gap in r²SCAN was typically 30 to 50% narrower than HSE06's, which may itself be too wide."], "values": {"electron_mass_mₑ": 0.64, "electron_masses_by_direction_mₑ": {"along b": 0.59, "along c": 0.65, "along a": 0.7}, "electron_density_of_states_mass_mₑ": 0.63, "effective_density_of_conduction_states_at_300_K_per_cm3": 1.3e+19, "conduction_bottom_at": "Γ", "distance_to_the_next_conduction_band_eV": 0.88, "hole_mass_mₑ": 1.7, "hole_masses_by_direction_mₑ": {"along b": 1.5, "along c": 1.6, "along a": 2.4}, "hole_density_of_states_mass_mₑ": 2.2, "effective_density_of_valence_states_at_300_K_per_cm3": 8.1e+19, "valence_top_at": "Γ", "distance_to_the_next_valence_band_eV": 0.0}, "structure": {"cell": {"a": 6.259, "b": 6.614, "c": 9.574}, "sites": [["Na", "4e", 0, 0.25, 0.6175], ["Tl", "4a", 0, 0, 0], ["Pt", "4c", 0.25, 0.25, 0.25], ["O", "8h", 0, 0.0528, 0.2449], ["O", "8i", 0.2394, 0.25, 0.0402]], "relaxed_in": "r²SCAN", "starting_structure": "a calculated one from the Alexandria database"}, "ground_state": {"method": "r²SCAN", "program": "dft", "energy_above_hull_meV_per_atom": 49, "magnetic_order": "none"}, "run_times": {"this_property": ["r²SCAN single point with band energies (14 atoms, 48 k-points, bands at 58 k-points): 20 s on 4 vCPUs (Intel Xeon).", "r²SCAN single point with band energies, 4 runs (14 atoms, 48 k-points): from 13 s (bands at 181 k-points) to 20 s (bands at 320 k-points) on 16 vCPUs (Intel Xeon), summing to 67 s.", "BoltzTraP2, band interpolation and Boltzmann transport (14 atoms, 4 bands, 469 irreducible k-points): 6 s on 4 vCPUs (AMD EPYC).", "Together these used 20 vCPU-minutes."]}}